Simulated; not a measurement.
{"formula": "Eu2PtSi3", "space_group": "P6/mmm", "property": "plasma frequency and Fermi velocity", "method": {"name": "r²SCAN", "program": "The DFT code and BoltzTraP2 26.3.1", "known_error": "In our tests on 28 metals, its plasma frequencies missed the measured ones by 13% in the median and were mostly too high, most of all in the magnets Fe and FeSn, at 1.7 and 2.6 times the measured."}, "notes": ["BoltzTraP2 interpolated the bands from 8256 irreducible k-points. The sums over the Fermi surface are at 300 K, without spin–orbit coupling. The plasma frequency is Drude's, unscreened. All electrons are taken to have one mean free path λ, which isn't calculated. Correlations that make electrons heavier are left out.", "These are the figures of the magnetic order that is given, and can change much with that order.", "The remaining notes are on the crystal's structure and ground state.", "r²SCAN puts Eu's filled 4f levels too high, which narrows the gap of a compound of divalent Eu or closes it, and its volume can be 5% too small. It also binds trivalent Eu too weakly, by about 0.6 eV for each Eu atom beyond its usual error, in our test against measurement.", "r²SCAN can choose the wrong magnetic order in a metal."], "caution": "The crystal's structure or ground state is in some doubt; see the notes after the results.", "structure": {"cell": {"a": 8.231, "c": 4.364}, "sites": [["Eu", "1a", 0, 0, 0], ["Eu", "3f", 0.5, 0, 0], ["Pt", "2d", "1/3", "2/3", 0.5], ["Si", "6m", 0.1659, 0.3318, 0.5]], "relaxed_in": "r²SCAN", "starting_structure": "a guess, made by putting other elements into another crystal's structure, and relaxing or resizing it with learned potentials"}, "values": {"plasma_frequency_eV": 2.37, "rms_fermi_velocity_1e5_m_per_s": 2.41, "resistivity_times_mean_free_path_1e-16_ohm_m2": 25.0, "lowest_plasma_frequency_eV": 2.35, "highest_plasma_frequency_eV": 2.4, "resistivity_times_mean_free_path_along_best_axis_1e-16_ohm_m2": 23.8, "resistivity_times_mean_free_path_along_worst_axis_1e-16_ohm_m2": 25.6, "spin_polarisation_of_current_percent": -11}, "ground_state": {"method": "r²SCAN", "program": "dft", "energy_above_hull_meV_per_atom": 0, "magnetic_order": "ferrimagnetic"}, "notes_on_the_results": {"notes": ["The plasma frequency is 2.35 eV in the ab plane and 2.40 along c, with a root mean square of 2.37.", "The resistivity times λ is 25.6 × 10⁻¹⁶ Ω m² in the ab plane and 23.8 along c, with a harmonic mean of 25.0.", "The mean plasma frequency is 1.57 eV for the majority spin and 1.77 eV for the minority spin, which add in squares. In these sums the two spins have 0.63 and 0.16 states per eV and atom, with root-mean-square velocities of 1.79 and 4.04 × 10⁵ m/s. With one relaxation time, the current's spin polarisation is 11%, in favour of the minority spin.", "The remaining notes are on the crystal's structure and ground state.", "Spin–orbit coupling takes the ground state's density of states at the Fermi level from 0.81 to 1.10 per eV per atom. So large a change may come from a sharp peak, and is then unreliable."]}, "run_times": {"this_property": ["r²SCAN single point with band energies, 39 runs (12 atoms, 396 k-points, spin-polarised): from 19 s (bands at 42 k-points) to 2.5 min (bands at 459 k-points) on 16 vCPUs (Intel Xeon), summing to 38 min.", "BoltzTraP2, band interpolation and Boltzmann transport, 6 runs (12 atoms, 37 bands): from 11 s (42 irreducible k-points) to 2.5 min (3,000 irreducible k-points) on 4 vCPUs (AMD EPYC), summing to 3.8 min.", "BoltzTraP2, band interpolation and Boltzmann transport (12 atoms, 37 bands, 8,256 irreducible k-points): 9.7 min on 32 vCPUs (AMD EPYC).", "Together these used 16 vCPU-hours."]}}